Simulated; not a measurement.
{"formula": "Ti4Ta2C3As3", "space_group": "C2/c", "property": "orbital make-up of the electronic states", "method": {"name": "r²SCAN, with Löwdin's projections of the states", "program": "our DFT code", "known_error": "In our tests on 61 crystals, our DFT code and VASP agreed within 0.05 eV on a centre and 1 point on a share nine times in ten, but another choice of orbitals often changes a share by 10 to 60% of itself, and typically moves a centre by 0.1 eV, or by 0.3 for an early metal's d and 0.7 for a metal's p."}, "notes": ["Our DFT code projects the states on free atoms' orbitals, made orthogonal by Löwdin's method, and our own script averages over energy, so counts and shares are approximate.", "A shell's centre is the mean energy of the middle 80% of its filled states, over all its element's atoms, and its marks are the means around their 10% and 90% points. Its count includes its share of the bonds, so a formally empty shell has one too.", "Energies are from the Fermi level, and states are counted down to −17 eV. A shell may have gaps between its marks, so its centre is a mean and needn't be a level. Weight in a distant band can pull a mark far out, and the centre too.", "Densities of states are of both spins, and are converged to about 5%, except beside narrow peaks and in dips. Those at the Fermi level are averaged over about 0.1 eV, so beside a steep edge they take in its tail.", "The rest of the states lies in shells that aren't named, such as most elements' outer s, or in no orbital, as between the atoms. Most metals' empty p shells aren't projected on, so their neighbours' counts and shares take in part of that weight.", "These states are calculated without spin–orbit coupling, which would split Ta 5d."], "structure": {"cell": {"a": 9.772, "b": 5.644, "c": 12.235, "beta": 105.45}, "sites": [["Ti", "8f", 0.1154, 0.0796, 0.0963], ["Ti", "8f", 0.2161, 0.0855, 0.4037], ["Ta", "8f", 0.0531, 0.4151, 0.904], ["C", "4c", 0.25, 0.25, 0], ["C", "8f", 0.0836, 0.2493, 0.5], ["As", "4e", 0, 0.9251, 0.25], ["As", "8f", 0.1708, 0.4125, 0.25]], "relaxed_in": "r²SCAN", "starting_structure": "a calculated one from the Open Quantum Materials Database"}, "values": {"filled_shells": {"Ti 3d": {"electrons_per_atom": 2.9, "centre_eV": -2.64, "lower_mark_eV": null, "upper_mark_eV": -0.4}, "Ta 5d": {"electrons_per_atom": 3.9, "centre_eV": null, "lower_mark_eV": null, "upper_mark_eV": -0.6}, "C 2p": {"electrons_per_atom": 3.4, "centre_eV": -3.82, "lower_mark_eV": -5.6, "upper_mark_eV": -2.5}, "As 4s": {"electrons_per_atom": 1.6, "centre_eV": -11.41, "lower_mark_eV": -12.9, "upper_mark_eV": -8.2}, "As 4p": {"electrons_per_atom": 3.7, "centre_eV": -3.5, "lower_mark_eV": -6.0, "upper_mark_eV": -0.9}}, "states_at_the_fermi_level_per_eV_per_atom": 0.35, "mean_states_per_eV_per_atom_in_ranges_from_the_fermi_level": {"−1.5 to 0 eV": 0.43, "−0.3 to 0 eV": 0.47, "0 to 0.3 eV": 0.26, "0 to 1.5 eV": 0.34}, "shares_at_the_fermi_level_percent": {"Ti 3d": 58, "Ta 5d": 21, "As 4p": 12, "C 2p": 4, "As 4s": 1, "the rest": 3}, "states_at_the_fermi_level_per_eV_per_atom_of_its_element": {"Ti 3d": 0.61, "Ta 5d": 0.45, "C 2p": 0.061, "As 4s": 0.012, "As 4p": 0.17}}, "ground_state": {"method": "r²SCAN", "program": "our DFT code", "energy_above_hull_meV_per_atom": 7, "magnetic_order": "none"}, "notes_on_the_results": {"notes": ["Part of Ta 5d lies far down, among the s bands, which pull its lower mark down to −9.2 eV, and can pull its centre too, which comes out at −3.58 eV, so neither is given as a value.", "Part of Ti 3d lies far down, among the s bands, which pull its lower mark down to −7.3 eV, so that isn't given as a value.", "Within 1.5 eV of the Fermi level the density of states, per eV and atom and averaged over about 0.1 eV, is highest (0.60) at −0.35 eV. It stays above half of that from −1.18 to +0.08 eV. Within 1.5 eV of the Fermi level it is lowest (0.20) at +0.30 eV."]}, "run_times": {"this_property": ["Our DFT code, r²SCAN single point with density of states (24 atoms, 8×8×8 k-mesh, 14×14×14 k-mesh for the density of states): 4.2 min on 16 vCPUs (AMD EPYC)."]}}